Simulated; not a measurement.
{"formula": "Cs3KAu2As2", "space_group": "Pm", "property": "orbital make-up of the electronic states", "method": {"name": "r²SCAN+rVV10, with Löwdin's projections of the states", "program": "our DFT code", "known_error": "In our tests on 61 crystals, our DFT code and VASP agreed within 0.05 eV on a centre and 1 point on a share nine times in ten, but another choice of orbitals often changes a share by 10 to 60% of itself, and typically moves a centre by 0.1 eV, or by 0.3 for an early metal's d and 0.7 for a metal's p."}, "notes": ["Our DFT code projects the states on free atoms' orbitals, made orthogonal by Löwdin's method, and our own script averages over energy, so counts and shares are approximate.", "A shell's centre is the mean energy of the middle 80% of its filled states, over all its element's atoms, and its marks are the means around their 10% and 90% points. Its count includes its share of the bonds, so a formally empty shell has one too.", "The shares of the highest filled and the lowest empty state are means over any states that are degenerate with them. Those within 0.3 eV can differ, since a flatter band nearby can outweigh that state.", "The empty d shell of Cs isn't projected on, so the other atoms' shares take in part of that weight.", "These states are calculated without spin–orbit coupling, which would split Au 5d and Cs 5p."], "caution": "Some of these results are doubtful; see the notes after them.", "values": {"filled_shells": {"Cs 5p": {"electrons_per_atom": 6.0, "centre_eV": -9.82, "lower_mark_eV": -10.5, "upper_mark_eV": -9.2}, "K 3p": {"electrons_per_atom": 6.0, "centre_eV": -15.34, "lower_mark_eV": -15.4, "upper_mark_eV": -15.3}, "Au 5d": {"electrons_per_atom": 9.7, "centre_eV": -3.9, "lower_mark_eV": -4.8, "upper_mark_eV": -2.9}, "As 4s": {"electrons_per_atom": 1.8, "centre_eV": -10.06, "lower_mark_eV": -11.1, "upper_mark_eV": -6.0}, "As 4p": {"electrons_per_atom": 4.4, "centre_eV": -1.66, "lower_mark_eV": -4.7, "upper_mark_eV": -0.3}}, "shares_within_0.3_eV_of_the_valence_band_top_percent": {"As 4p": 72, "Au 5d": 12, "the rest": 16}, "shares_within_0.3_eV_of_the_conduction_band_bottom_percent": {"As 4p": 7, "As 4s": 2, "Au 5d": 1, "the rest": 89}, "shares_of_the_highest_filled_state_percent": {"As 4p": 72, "Au 5d": 12, "the rest": 15}, "shares_of_the_lowest_empty_state_percent": {"As 4p": 8, "As 4s": 3, "the rest": 89}}, "structure": {"cell": {"a": 6.416, "b": 6.513, "c": 6.89, "beta": 108.83}, "sites": [["Cs", "1a", 0, 0, 0], ["Cs", "1a", 0.3582, 0, 0.6701], ["Cs", "1b", 0.082, 0.5, 0.3337], ["K", "1b", 0.732, 0.5, 0.6516], ["Au", "2c", 0.5403, 0.2486, 0.1758], ["As", "1a", 0.7748, 0, 0.4285], ["As", "1b", 0.3318, 0.5, 0.9102]], "relaxed_in": "r²SCAN+rVV10", "starting_structure": "a calculated one from the Open Quantum Materials Database"}, "ground_state": {"method": "r²SCAN+rVV10", "program": "our DFT code", "energy_above_hull_meV_per_atom": 14, "magnetic_order": "none"}, "notes_on_the_results": {"notes": ["Energies are from the valence-band top, and states are counted down to −12 eV, or −17 for Cs 5p, K 3p, As 4s and As 4p. A shell may have gaps between its marks, so its centre is a mean and needn't be a level. Weight in a distant band can pull a mark far out, and the centre too.", "The highest energy at which Cs 5p holds most of the states is −8.97 eV, and the next band begins 3.80 eV above that. The highest energy at which K 3p holds most of the states is −15.32 eV, and the next band begins 4.05 eV above that.", "The rest of the states lies in shells that aren't named, such as most elements' outer s, or in no orbital, as between the atoms. At the conduction-band bottom it is so large that the named shells are a poor description. Most metals' empty p shells aren't projected on, so their neighbours' counts and shares take in part of that weight.", "The remaining notes are on the crystal's structure and ground state.", "At its size, the gap in r²SCAN+rVV10 is typically 20 to 40% too narrow, by our tests, and can be under half the real one."]}, "run_times": {"this_property": ["Our DFT code, r²SCAN+rVV10 single point with density of states (8 atoms, 4×4×4 k-mesh, 9×9×9 k-mesh for the density of states): 54 s on 16 vCPUs (Intel Xeon)."]}}